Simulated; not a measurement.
{"formula": "Al4SnO7", "space_group": "Pmn2_1", "property": "spontaneous polarisation and its reversal", "method": {"name": "r²SCAN, by the Berry phase along a path from a relaxed non-polar structure, at 0 K", "program": "The DFT code, with our own scripts for that structure, the path, the branch and the barrier", "known_error": "In our tests on 22 ferroelectric phases, the polarisation at 0 K was typically 28% from the one measured at finite temperature and usually too high, by half or more in all five with barriers under 5 meV per atom. At worst it was 6.6 times the measured one in SrBi₂Ta₂O₉ and 3.5 times in Sn₂P₂S₆, or 1.9 and 2.3 times other published values, which we took up only after seeing those misses. No measurement tests the barrier or the field."}, "notes": ["The polarisation by this route is the change from the reference, a non-polar structure halfway to the reversed crystal, on the one branch that the Berry phase follows over 8 points of a path from there to the crystal, which are interpolated and not relaxed. It is the charge that this route carries, and one that moves other atoms, or turns whole molecules, can give another size or the opposite sign.", "The reference was relaxed with its symmetry held, and is given with its own axes, origin and order of sites.", "The ideal field comes from the path's steepest slope of the energy against the polarisation, with the whole crystal turning over at once. Real crystals switch at far lower fields, by moving the walls between domains, if they don't break down first.", "Of six far references that were found, DFT was given only the two that a learned potential, PET-OMat, chose after relaxing each itself. No value here is the potential's.", "Where a cation has a lone pair, as Pb, Bi and Sn can, r²SCAN can greatly overstate the polar distortion, as it did in PbTiO₃ and Sn₂P₂S₆.", "Beside a near reference, a far one is taken for the top of the polar well only where a firm path with a low barrier leads to it.", "The values leave out spin–orbit coupling.", "The remaining notes are on the crystal's structure and ground state.", "The gap in r²SCAN is typically 20 to 30% too narrow, by our tests."], "caution": "Some of these results are doubtful; see the notes after them.", "structure": {"cell": {"a": 12.64, "b": 5.177, "c": 4.966}, "sites": [["Al", "4b", 0.1207, 0.1699, 0], ["Al", "4b", 0.2443, 0.6732, 0.0139], ["Sn", "2a", 0, 0.6663, 0.3401], ["O", "2a", 0, 0.3104, 0.1005], ["O", "4b", 0.1237, 0.8375, 0.0835], ["O", "4b", 0.1479, 0.1957, 0.6646], ["O", "4b", 0.2199, 0.3643, 0.1676]], "relaxed_in": "r²SCAN", "starting_structure": "a calculated one from the Alexandria database"}, "values": {"spontaneous_polarisation_μC_per_cm2": null, "switching_barrier_upper_bound_meV_per_atom": 165, "polar_well_depth_upper_bound_meV_per_atom": 154, "ideal_switching_field_upper_bound_MV_per_cm": 220, "polarisation_by_this_route_μC_per_cm2": 20.5, "its_components_along_the_axes_μC_per_cm2": {"c": -20.5}, "quanta_between_branches_μC_per_cm2": {"c": 24.5}, "shifts_along_the_polarisation_Å": {"Al1": -0.05, "Al2": -0.12, "Sn": 0.75, "O1": -0.55, "O2": -0.46, "O3": 0.38, "O4": 0.35}, "reference_band_gap_eV": 2.21, "reference_energy_above_the_crystal_meV_per_atom": 154, "reference_structure": {"space_group": "Pmmn", "origin_choice": 2, "cell": {"a": 5.053, "b": 13.205, "c": 5.418}, "sites": [["Al", "4e", 0.25, 0.5207, 0.1103], ["Al", "4e", 0.25, 0.6227, 0.6724], ["Sn", "2a", 0.25, 0.25, 0.0349], ["O", "2b", 0.25, 0.75, 0.743], ["O", "4e", 0.25, 0.5935, 0.3704], ["O", "8g", 0.0016, 0.5789, 0.8796]]}}, "ground_state": {"method": "r²SCAN", "program": "dft", "energy_above_hull_meV_per_atom": 110, "magnetic_order": "none"}, "notes_on_the_results": {"notes": ["The polarisation is given as this route's and not as the crystal's, since the route carries so little charge for its barrier that a field is unlikely to drive it.", "The shifts of the crystal's sites run from the reference to the crystal, and are measured from the mean of the O atoms. The largest shift in any direction is 1.28 Å, of Sn.", "The path has a hump, 58% of the way from the crystal to the reference. It may be far smaller or absent on a better path, and another route could be easier. Without the hump, the barrier would be the reference's own height.", "The path has a gap at every point that was calculated.", "The search went on to far references, which take a large shear, or a shift of over 1.2 Å for some atom or 0.56 Å as a root mean square. Their paths' values are printed only for comparison, since a real crystal may well not switch by so long a route.", "A far one, in space group P2/c, lies 123 meV per atom above the crystal. Its unrelaxed path's barrier is 427 meV per atom, and it carries 4.0 μC/cm².", "A far one, in space group Pnnm, lies 451 meV per atom above the crystal. Its unrelaxed path's barrier is 451 meV per atom, and it carries 20.5 μC/cm²."]}, "run_times": {"this_property": ["r²SCAN relaxation, 9 runs (24 atoms): from 6 s (100 k-points, 2 steps) to 19 s (32 k-points, 15 steps) on 16 vCPUs (AMD EPYC), summing to 1.8 min.", "r²SCAN single point (24 atoms, 144 k-points): 26 s on 4 vCPUs (AMD EPYC).", "r²SCAN single point (24 atoms, 100 k-points): 9 s on 16 vCPUs (AMD EPYC).", "r²SCAN single point with band energies, 4 runs (24 atoms): from 8 s (100 k-points, bands at 26 k-points) to 15 s (100 k-points, bands at 112 k-points) on 16 vCPUs (AMD EPYC), summing to 47 s.", "r²SCAN single point with band energies, 3 runs (24 atoms): from 12 s (36 k-points, bands at 4 k-points) to 24 s (100 k-points, bands at 8 k-points) on 4 vCPUs (AMD EPYC), summing to 53 s.", "r²SCAN single point with Berry-phase polarisation, 19 runs (24 atoms): from 34 s (147 k-points) to 71 s (168 k-points) on 16 vCPUs (AMD EPYC), summing to 15 min.", "r²SCAN single point with Berry-phase polarisation, 11 runs (24 atoms, 50 k-points): 52 to 73 s each on 4 vCPUs (AMD EPYC), summing to 12 min.", "The learned potential PET-OMat, screening of polarisation-switching paths (24 atoms, 6 paths): 59 s on 4 vCPUs (AMD EPYC).", "Together these used 5.6 vCPU-hours."]}}